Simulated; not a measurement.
{"material": "amorphous SiO₂/largely crystalline HfO₂ with an oxide layer of 50% Nb and 50% Zr, at 10.9×10¹⁴ cations/cm²", "family": "thinner and thicker dipole layers between amorphous silica and largely crystalline hafnia", "design": {"dopant": "Zr", "codopant": "Nb", "share": 50, "cations": 12}, "added_cations_1e14_per_cm2": {"Nb": 5.44, "Zr": 5.44}, "method": "Learned potentials made this structure. NEP89 quenched the two films, and PET-MAD relaxed them, and then, with every mass set to 25 u, melted the middle of the stack at 5000 K, held it at 3200 K for 4.5 ps, cooled it to 1400 K in 9 ps and then to 100 K, and relaxed it. r²SCAN at 500 eV (PAW, Γ point, dipole correction) then relaxed it for up to 12 steps, towards 0.12 eV/Å. Atoms tagged 0 stayed where the potentials put them, and those tagged 2 moved as one body. The undoped stacks' and crystalline oxides' values were calculated beforehand in the DFT code, with the same PAW files. A threshold shift is the vacuum step of a blank, which is the same stack with a layer of HfO₂, less this stack's. The blank's layer has as many cations as this one. What HSE06 adds to the blank is taken from a blank with eight. No cell was tested for whether bonds still join the silica to the hafnia.", "check_against_measurements": "At this dose the method failed its check. With La, Al and Y, mean shifts from the blank were 0.37 V off, where predicting no shift gives 0.29, though the three came out in the measured order. From the stack with no layer, which wasn't the check's zero, they were 0.20 V off. The measured values were interpolated or scaled from other doses, and the other elements and quantities are unchecked at this one. No measured shift was compared for Nb. No measured shift was compared for Zr.", "limits": "There is no silicon channel, gate metal or fixed charge, and the layer was put at the interface by hand. The potentials have no explicit long-range electrostatics. PET-MAD's energies favour large dipoles more than r²SCAN's do, so it probably exaggerates differences between layers. The slab's free faces can set its gap. The melt's height is fixed by an assumed volume for each oxide, which the added thickness mostly repeats.", "note": "This is one small glass. Its step scatters from glass to glass by 0.6 to 1.2 V, depending on the layer, so only the mean of many is a prediction. A state's shares are as the DFT code divides it among the atoms, and another division would give other shares.", "zero_of_the_shifts": "The blank only adds HfO₂ to HfO₂, which should shift nothing, yet its vacuum step lies 0.41 ± 0.05 V from that of the stack with no layer, for an unknown cause. So the zero of these shifts is unsure by about that much, and those from the blank were mostly more negative than the measured ones. This layer's mean shift is negative from the blank and positive from the stack with no layer, so the calculation doesn't show which way it moves a threshold.", "threshold_shift_of_all_cells_V": {"mean": -0.252, "standard_error": 0.07, "cells": 127, "mean_from_the_stack_with_no_layer": 0.148}, "r2SCAN": {"vacuum_step_hafnia_less_silica_eV": -1.293, "slab_gap_eV": 3.376, "highest_filled_state_shares": {"Si": 0.0, "O": 0.95, "Hf": 0.03, "Zr": 0.01, "Nb": 0.01}, "lowest_empty_state_shares": {"Si": 0.0, "O": 0.33, "Hf": 0.04, "Zr": 0.02, "Nb": 0.61}, "threshold_shift_V": -0.223, "largest_force_left_eV_per_angstrom": 0.101, "dopants": {"Nb": {"effective_coordination_number": 4.71, "oxygen_bond_angstrom": 1.916, "share_of_its_oxygens_on_Si": 0.23, "share_of_its_oxygens_on_Hf": 0.35}, "Zr": {"effective_coordination_number": 5.64, "oxygen_bond_angstrom": 2.086, "share_of_its_oxygens_on_Si": 0.13, "share_of_its_oxygens_on_Hf": 0.61}}, "Si_O_Si_bridges": 44, "oxygens_on_one_Si": 8, "O_O_bonds": 0}, "structure_from_the_learned_potentials": {"cell_angstrom": [10.5, 10.5, 31.0], "elements": "Si Si O O O Si O Si Si O O Si O O Si O O O O O O Si O O Si Si Si Si O O O Si O O O O Si O Si O O O O O Si O O O Si O O Si O Si O O Si O O O Si O Si O O O O O Si O Si O Hf O Hf O O O O O O O O O Hf Hf Hf Hf O O O O O O O Hf Hf Hf O O O O O Hf Hf O O O O Hf O Hf O O O Hf O Hf Hf O Hf O O Hf O O O O Hf Hf Hf O Hf O O O O O Hf O Hf O O O O O O O Zr O O Nb O O O O Nb Zr O O O O O O O O Zr Nb O O Nb Zr Zr O Nb Nb O Zr O O O O O", "tags": "110100111011100001001011010000100110001000000011011111000101111100111011111111111121212121222112112221222221222212122122121212212121112121111222111111111111111111111111111111111111111", "positions_angstrom": [[10.367, 2.364, 13.064], [5.784, 7.548, 9.536], [6.332, 1.3, 5.209], [2.639, 7.971, 12.187], [5.314, 8.679, 8.416], [4.929, 1.329, 6.063], [5.006, 1.939, 11.256], [7.82, 4.097, 10.606], [0.146, 9.521, 10.863], [9.841, 3.925, 6.936], [4.976, 5.038, 13.917], [6.538, 1.544, 11.676], [10.459, 2.271, 11.451], [1.359, 10.039, 5.456], [8.41, 9.022, 7.403], [3.289, 8.158, 5.636], [5.456, 6.79, 6.432], [7.401, 4.144, 13.725], [3.045, 9.826, 7.649], [9.927, 9.384, 6.974], [4.574, 6.621, 10.032], [8.284, 3.799, 7.398], [2.425, 1.837, 10.533], [3.42, 0.099, 12.362], [10.483, 0.13, 6.101], [9.962, 5.298, 12.527], [7.74, 1.018, 5.983], [6.879, 6.454, 7.127], [4.402, 2.863, 6.143], [0.426, 1.409, 6.971], [0.361, 0.287, 9.845], [3.821, 6.833, 6.415], [3.861, 0.31, 5.372], [6.498, 4.818, 11.319], [5.846, 3.007, 15.578], [8.003, 7.577, 6.798], [0.567, 2.962, 7.362], [3.082, 6.84, 7.893], [0.83, 1.838, 10.166], [7.867, 2.301, 6.97], [8.279, 9.181, 8.995], [9.19, 0.723, 5.23], [6.716, 6.516, 8.746], [3.444, 5.372, 5.789], [4.472, 10.071, 8.422], [1.948, 3.514, 6.788], [4.593, 5.436, 19.609], [4.124, 10.398, 9.932], [2.856, 9.693, 6.018], [0.732, 6.183, 12.145], [7.124, 0.91, 16.321], [3.478, 5.857, 9.106], [6.622, 8.189, 10.744], [2.336, 9.476, 12.823], [8.104, 3.951, 8.99], [0.556, 2.949, 8.98], [3.469, 4.04, 6.738], [0.885, 9.871, 12.253], [7.447, 10.14, 6.765], [10.386, 3.97, 13.389], [6.328, 5.13, 12.934], [0.827, 8.146, 10.302], [1.669, 7.05, 11.182], [7.645, 2.58, 11.133], [3.98, 4.497, 8.243], [5.157, 0.792, 7.596], [2.261, 5.889, 10.181], [6.949, 0.175, 10.927], [3.712, 0.995, 11.039], [7.414, 4.981, 6.702], [7.739, 9.342, 10.518], [9.117, 9.25, 11.339], [7.728, 6.55, 21.666], [6.095, 2.758, 18.427], [7.766, 1.167, 21.702], [4.124, 8.366, 15.918], [9.439, 7.899, 22.064], [1.258, 10.425, 16.843], [9.985, 5.8, 16.369], [9.477, 0.028, 21.771], [6.028, 7.942, 22.075], [9.417, 2.62, 22.179], [2.459, 9.572, 25.782], [7.199, 6.079, 15.902], [2.456, 2.888, 24.257], [2.693, 4.272, 19.682], [5.956, 8.137, 24.262], [9.558, 8.956, 20.289], [4.207, 6.733, 23.776], [6.017, 2.63, 22.106], [9.458, 9.568, 25.787], [7.706, 9.255, 23.97], [2.456, 1.512, 25.729], [9.49, 5.41, 21.912], [4.264, 2.867, 20.244], [4.209, 0.222, 25.354], [4.021, 1.338, 21.657], [0.617, 1.391, 18.212], [2.457, 6.762, 25.732], [0.707, 9.255, 23.967], [0.71, 6.734, 23.776], [5.961, 0.149, 21.461], [0.707, 4.005, 23.964], [5.957, 2.889, 24.257], [7.708, 0.221, 25.355], [2.455, 4.32, 25.783], [7.705, 6.735, 23.776], [0.905, 4.542, 20.557], [4.206, 1.484, 23.773], [7.707, 5.472, 25.356], [0.709, 1.483, 23.771], [9.457, 2.888, 24.256], [7.704, 7.963, 20.157], [5.958, 4.316, 25.786], [4.278, 8.009, 20.178], [4.207, 5.472, 25.358], [7.708, 1.484, 23.772], [6.076, 9.153, 20.056], [0.708, 5.471, 25.354], [9.458, 6.759, 25.73], [0.657, 1.277, 21.634], [4.207, 4.006, 23.969], [2.51, 7.838, 22.115], [9.457, 8.138, 24.261], [9.035, 1.741, 13.753], [4.21, 9.258, 23.965], [9.457, 1.508, 25.725], [10.472, 2.234, 19.976], [2.458, 8.138, 24.26], [6.063, 3.908, 20.462], [0.708, 0.222, 25.353], [5.929, 5.348, 21.928], [4.357, 6.606, 21.688], [8.555, 3.4, 15.822], [5.956, 9.566, 25.791], [7.966, 10.464, 19.706], [9.458, 4.318, 25.784], [2.383, 2.524, 22.097], [4.213, 1.729, 18.369], [2.819, 5.347, 21.542], [0.904, 6.268, 21.727], [5.958, 1.506, 25.724], [7.708, 4.006, 23.967], [5.954, 6.757, 25.732], [6.536, 6.724, 13.176], [7.66, 5.098, 20.164], [2.18, 5.88, 18.448], [2.294, 9.66, 14.449], [9.438, 3.993, 20.427], [7.756, 2.514, 20.154], [1.11, 1.608, 13.704], [7.466, 1.41, 18.38], [3.786, 0.235, 19.862], [9.109, 4.887, 11.212], [3.906, 0.641, 16.591], [5.843, 0.217, 18.469], [0.261, 6.623, 17.958], [2.106, 1.473, 15.354], [9.179, 6.154, 13.653], [0.731, 10.284, 19.809], [6.553, 8.837, 15.203], [1.291, 7.448, 16.25], [2.358, 0.021, 21.893], [5.702, 8.268, 18.053], [1.024, 2.45, 16.574], [9.817, 8.165, 18.309], [5.574, 9.772, 16.589], [8.666, 5.208, 15.236], [6.498, 1.463, 13.3], [2.757, 8.554, 18.218], [4.384, 4.052, 15.688], [5.722, 7.071, 14.951], [2.43, 9.139, 20.389], [9.166, 1.688, 17.811], [7.482, 2.172, 14.807], [2.282, 8.91, 16.332], [4.525, 5.928, 16.41], [4.121, 6.925, 18.167], [3.813, 3.563, 17.45], [2.273, 2.304, 18.947], [0.806, 7.624, 20.222], [3.124, 3.112, 14.761], [9.861, 5.337, 18.84]]}, "structure_after_r2SCAN": {"cell_angstrom": [10.5, 10.5, 31.0], "elements": "Si Si O O O Si O Si Si O O Si O O Si O O O O O O Si O O Si Si Si Si O O O Si O O O O Si O Si O O O O O Si O O O Si O O Si O Si O O Si O O O Si O Si O O O O O Si O Si O Hf O Hf O O O O O O O O O Hf Hf Hf Hf O O O O O O O Hf Hf Hf O O O O O Hf Hf O O O O Hf O Hf O O O Hf O Hf Hf O Hf O O Hf O O O O Hf Hf Hf O Hf O O O O O Hf O Hf O O O O O O O Zr O O Nb O O O O Nb Zr O O O O O O O O Zr Nb O O Nb Zr Zr O Nb Nb O Zr O O O O O", "tags": "110100111011100001001011010000100110001000000011011111000101111100111011111111111121212121222112112221222221222212122122121212212121112121111222111111111111111111111111111111111111111", "positions_angstrom": [[10.51, 2.37, 13.048], [5.788, 7.55, 9.537], [6.332, 1.3, 5.209], [2.689, 7.983, 12.069], [5.314, 8.679, 8.416], [4.929, 1.329, 6.063], [5.053, 1.963, 11.241], [7.88, 4.057, 10.597], [0.15, 9.533, 10.848], [9.841, 3.925, 6.936], [5.15, 4.95, 13.892], [6.583, 1.531, 11.64], [10.549, 2.331, 11.438], [1.359, 10.039, 5.456], [8.41, 9.022, 7.403], [3.289, 8.158, 5.636], [5.456, 6.79, 6.432], [7.58, 4.071, 13.656], [3.045, 9.826, 7.649], [9.927, 9.384, 6.974], [4.581, 6.613, 10.029], [8.284, 3.799, 7.398], [2.47, 1.85, 10.492], [3.475, 0.121, 12.338], [10.483, 0.13, 6.101], [10.024, 5.298, 12.499], [7.74, 1.018, 5.983], [6.879, 6.454, 7.127], [4.402, 2.863, 6.143], [0.426, 1.409, 6.971], [0.367, 0.306, 9.838], [3.821, 6.833, 6.415], [3.861, 0.31, 5.372], [6.544, 4.744, 11.287], [6.088, 2.985, 15.581], [8.003, 7.577, 6.798], [0.567, 2.962, 7.362], [3.082, 6.84, 7.893], [0.871, 1.846, 10.15], [7.867, 2.301, 6.97], [8.279, 9.181, 8.995], [9.19, 0.723, 5.23], [6.716, 6.516, 8.746], [3.444, 5.372, 5.789], [4.472, 10.071, 8.422], [1.948, 3.514, 6.788], [5.021, 5.269, 19.519], [4.139, 10.404, 9.93], [2.856, 9.693, 6.018], [0.796, 6.176, 12.118], [7.386, 0.827, 16.187], [3.49, 5.854, 9.096], [6.639, 8.172, 10.746], [2.401, 9.465, 12.739], [8.104, 3.951, 8.99], [0.556, 2.949, 8.98], [3.469, 4.04, 6.738], [0.939, 9.882, 12.211], [7.447, 10.14, 6.765], [10.439, 3.981, 13.405], [6.475, 5.044, 12.902], [0.795, 8.144, 10.272], [1.68, 7.057, 11.12], [7.725, 2.531, 11.099], [3.98, 4.497, 8.243], [5.157, 0.792, 7.596], [2.252, 5.884, 10.135], [6.929, 0.16, 10.875], [3.758, 1.024, 11.016], [7.414, 4.981, 6.702], [7.745, 9.334, 10.514], [9.125, 9.283, 11.341], [8.148, 6.374, 21.515], [6.482, 2.634, 18.294], [8.193, 0.995, 21.552], [4.454, 8.402, 15.62], [9.866, 7.72, 21.908], [1.634, 10.276, 16.748], [10.28, 5.707, 16.267], [9.901, -0.144, 21.632], [6.45, 7.765, 21.926], [9.84, 2.445, 22.033], [2.894, 9.381, 25.633], [7.442, 5.934, 15.878], [2.892, 2.697, 24.108], [3.099, 4.07, 19.56], [6.392, 7.946, 24.113], [9.959, 8.795, 20.156], [4.642, 6.543, 23.627], [6.475, 2.456, 21.959], [9.894, 9.377, 25.638], [8.142, 9.065, 23.82], [2.892, 1.321, 25.58], [9.91, 5.239, 21.781], [4.683, 2.696, 20.138], [4.644, 0.032, 25.205], [4.443, 1.147, 21.512], [0.991, 1.208, 18.103], [2.893, 6.571, 25.583], [1.143, 9.064, 23.817], [1.145, 6.544, 23.626], [6.367, -0.019, 21.309], [1.142, 3.814, 23.815], [6.392, 2.698, 24.108], [8.144, 0.03, 25.206], [2.89, 4.13, 25.634], [8.141, 6.545, 23.627], [1.316, 4.35, 20.426], [4.641, 1.294, 23.624], [8.143, 5.281, 25.206], [1.145, 1.293, 23.622], [9.893, 2.697, 24.107], [8.109, 7.792, 19.999], [6.394, 4.126, 25.637], [4.684, 7.844, 20.061], [4.642, 5.281, 25.208], [8.144, 1.293, 23.623], [6.479, 8.992, 19.901], [1.143, 5.28, 25.205], [9.893, 6.568, 25.58], [1.083, 1.109, 21.484], [4.643, 3.815, 23.82], [2.927, 7.658, 21.97], [9.893, 7.947, 24.112], [9.2, 1.655, 13.672], [4.646, 9.067, 23.816], [9.893, 1.317, 25.576], [10.831, 2.051, 19.834], [2.894, 7.947, 24.11], [6.484, 3.736, 20.325], [1.144, 0.032, 25.204], [6.362, 5.175, 21.796], [4.779, 6.42, 21.558], [8.792, 3.288, 15.759], [6.392, 9.375, 25.642], [8.355, 10.293, 19.586], [9.893, 4.128, 25.635], [2.8, 2.351, 21.946], [4.592, 1.604, 18.24], [3.232, 5.175, 21.41], [1.323, 6.096, 21.575], [6.394, 1.315, 25.575], [8.143, 3.815, 23.818], [6.39, 6.566, 25.583], [6.704, 6.64, 13.098], [8.083, 4.926, 20.022], [2.575, 5.733, 18.383], [2.405, 9.588, 14.359], [9.858, 3.832, 20.299], [8.171, 2.342, 19.991], [1.297, 1.668, 13.648], [7.844, 1.26, 18.256], [4.207, 0.064, 19.716], [9.162, 4.864, 11.201], [4.251, 0.575, 16.48], [6.241, 0.084, 18.338], [0.665, 6.493, 17.837], [2.38, 1.329, 15.229], [9.27, 6.164, 13.629], [1.144, 10.116, 19.688], [6.963, 8.711, 15.144], [1.733, 7.227, 16.122], [2.786, -0.157, 21.757], [6.01, 8.142, 17.884], [1.385, 2.323, 16.512], [10.227, 8.038, 18.168], [5.929, 9.694, 16.44], [8.921, 5.11, 15.192], [6.6, 1.431, 13.26], [3.142, 8.396, 18.077], [4.61, 3.993, 15.649], [6.016, 7.005, 14.9], [2.84, 8.972, 20.25], [9.535, 1.368, 17.625], [7.675, 2.121, 14.73], [2.636, 8.752, 16.208], [4.747, 5.897, 16.309], [4.482, 6.731, 18.134], [4.122, 3.525, 17.472], [2.659, 2.093, 18.876], [1.217, 7.456, 20.069], [3.41, 2.983, 14.725], [10.293, 5.196, 18.726]]}, "run_times": ["melt and quench of 2 cells with the learned potential PET-MAD, 64 runs (183 atoms): 2,606 to 5,944 s each on 4 vCPUs (AMD EPYC, Intel Xeon).", "r²SCAN relaxation, 127 runs (183 atoms): 111 to 763 s each on 16 vCPUs (AMD EPYC, Intel Xeon).", "HSE06 single point, 4 runs (183 atoms): 611 to 882 s each on 16 vCPUs (AMD EPYC, Intel Xeon)."]}